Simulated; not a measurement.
{"step": "N2* → 2 N*", "face": "Ir(211)", "about": "Part of a network of reactions for the thermal atomic layer deposition of Ir on itself. The slab was cut from the crystal at rev-vdW-DF2's lattice (a = 3.859 Å), and is 8.5 Å thick, with its lowest 50% of atoms held. It has (111) terraces three atoms wide, between (100) steps. In rev-vdW-DF2's tests of this slab with Cl, CO and an adatom, a finer k-mesh than the energies' moved an energy of adsorption by up to 0.008 eV (0.4%), a wider cell (where the site was the same) by 0.009 eV (0.5%), and more held layers by 0.02 eV (1.2%), where the percentages are of those energies' mean size.", "method": "Plane-wave PAW DFT in our DFT code. rev-vdW-DF2 made the structures and vibrations, from starts that learned potentials proposed, and r²SCAN+rVV10, optB88-vdW and RPBE are single points on those structures. optB88-vdW is close kin to rev-vdW-DF2, so their agreement shows little, and RPBE has no dispersion, so it binds large fragments too weakly. A star marks what is adsorbed. Each fragment is alone in its cell on a clean face, where a film that grows is crowded and rough. Energies are electronic, with no zero-point energy unless they say so. The slab is Ir72, with its lowest 36 atoms held, in a cell of 1.09 nm² by 25 Å, with a dipole correction. Its k-mesh is 2×2 shifted for structures and 3×3 shifted for energies, which are extrapolated from a Gaussian smearing of 0.2 eV. Each energy had a search for lower electronic states. rev-vdW-DF2's also tested for a magnet, and the other methods have spin only where it found one. Wavenumbers are with the slab held still, so by the reduced mass the stretch of a bond to one of its atoms is too low, by up to about half where that atom is much the lighter. Reactants and products are each at their lowest found, and apart, from runs that aren't among those timed here. Free molecules and solids were relaxed in rev-vdW-DF2 too, in cells and meshes of their own, and each method has one cutoff for them and the slab. Atoms count as bonded within 1.22 times the sum of their covalent radii plus 0.1 Å, and hollows of different stacking aren't told apart.", "search": "The learned potential PET-MAD began 18 scans and 40 guesses with the bonds half made, and refined the lowest, which it also tried at 24 other places. Another learned potential climbed from 32 copies of the lowest tops. DFT tried 1 of the lowest paths, and a lower one may exist. Moves between sites and conformers are taken to be faster than the step. One calculator jumped between all these structures, which is the likely cause of any warning on its trajectory's energy.", "known_errors": ["Against 15 barriers of small molecules on Ru, Rh, Ir and NiAl, derived from measurements (three are those of functionals that match molecular beams, one of them RPBE), the mean absolute error was 0.41 eV (46% of the mean size) in rev-vdW-DF2, 0.50 (55%) in r²SCAN+rVV10, 0.35 (39%) in optB88-vdW and 0.16 (18%) in RPBE. On average rev-vdW-DF2 put the 7 from the gas 0.56 eV (77%) too low, the 5 splittings on the surface 0.29 eV (31%) too low and the 3 recombinations 0.28 eV (22%) too high. In rev-vdW-DF2, 29 differences between them of over 0.2 eV (0.87 on average) were 58% off, and 86% had the right sign. So rev-vdW-DF2 missed our pass mark (0.2 eV and 25%, with differences under 50% off and 85% right in sign). RPBE met it. Trends between faces are barely tested. No measured case had a halogen, a precursor or a large ligand, or was on Mo or a silicide.", "A random 162 steps were searched again on PET-MAD alone, about three times as hard and from another seed. In rev-vdW-DF2 its top was over 0.1 eV lower (about 14% of a typical barrier) in 24, and that much higher in 11. Only 10 of the lower ones were converged saddles that lead to the products, and those were at most 0.5 eV lower.", "As a test of the program alone, VASP made r²SCAN+rVV10 single points on the same structures for 1099 steps of smaller fragments without spin. Its barriers differed from our DFT code's by a mean 0.004 eV (0.6% of their mean size), and by at most 0.03."], "outcome": "The top is a saddle that was converged on DFT's forces, with a negative curvature along its mode. DFT relaxations from its two sides gave the structures before and after it. Those could stop at 0.05 eV/Å, so either may be a shelf and no true minimum.", "top_above_the_reactants_eV": {"rev-vdW-DF2": 1.5, "r²SCAN+rVV10": 1.5, "optB88-vdW": 1.63, "RPBE": 2.02, "range": "0.52 eV, 31% of their mean size (0.13 eV without RPBE)"}, "top_above_the_free_molecule_eV": {"rev-vdW-DF2": 0.51, "r²SCAN+rVV10": 0.36, "optB88-vdW": 0.67, "RPBE": 1.4, "range": "1.04 eV, 141% of their mean size (0.31 eV without RPBE)", "signs": "agree"}, "reaction_energy_eV": {"rev-vdW-DF2": -0.3, "r²SCAN+rVV10": -0.4, "optB88-vdW": -0.25, "RPBE": -0.05, "range": "0.35 eV, 140% of their mean size (0.15 eV without RPBE)", "signs": "agree"}, "rates": {"about": "By transition-state theory, at kT/h over the highest in free energy of the top and the two sides, with no tunnelling, diffusion or count of equivalent paths. Where two fragments meet, a constant is per site, and is to be multiplied by both coverages. The adsorbate's atoms vibrate harmonically on a rigid slab, with imaginary modes and those under 50 cm⁻¹ raised to that, which understates the entropy of what is loosely bound.", "°C": [200, 300, 400], "forward": {"rev-vdW-DF2_zero_point_change_to_the_top_eV": -0.06, "rev-vdW-DF2_prefactor_over_the_top_at_300_°C_per_s": "2.6e+11", "log10_rate_constant_per_s": {"rev-vdW-DF2": [-3.9, -1.3, 0.6], "r²SCAN+rVV10": [-3.9, -1.2, 0.6], "optB88-vdW": [-5.3, -2.4, -0.3], "RPBE": [-9.5, -5.9, -3.3], "range": [5.6, 4.7, 3.9], "range_without_RPBE": [1.4, 1.2, 0.9]}}, "backward": {"rev-vdW-DF2_zero_point_change_to_the_top_eV": -0.02, "rev-vdW-DF2_prefactor_over_the_top_at_300_°C_per_s": "3.6e+12", "log10_rate_constant_per_s": {"rev-vdW-DF2": [-6.4, -3.0, -0.7], "r²SCAN+rVV10": [-7.5, -4.0, -1.5], "optB88-vdW": [-7.2, -3.7, -1.3], "RPBE": [-9.3, -5.5, -2.8], "range": [2.9, 2.5, 2.1], "range_without_RPBE": [1.1, 1.0, 0.8]}}, "from_the_gas": {"about": "Of an ideal gas that is trapped at every collision, and then either leaves or takes this step, on 15 sites a nm².", "collisions_per_site_and_s_at_10_Pa": [15000.0, 14000.0, 13000.0], "log10_chance_per_collision": {"rev-vdW-DF2": [-9.3, -8.3, -7.6], "r²SCAN+rVV10": [-7.7, -7.0, -6.5], "optB88-vdW": [-11.0, -9.7, -8.8], "RPBE": [-18.7, -16.1, -14.2], "range": [11.0, 9.1, 7.7], "range_without_RPBE": [3.3, 2.7, 2.3]}}}, "in_rev-vdW-DF2": {"apart": {"N2*": "N to 1 Ir", "N*": "N to 2 Ir"}, "along_the_path": {"before": {"eV_against_the_top_on_the_structures_mesh": -0.37, "parting_N1–N2_Å": 1.31, "bonded": "N to 2 Ir; N to 3 Ir"}, "top": {"eV_against_the_top_on_the_structures_mesh": 0.0, "parting_N1–N2_Å": 1.75, "bonded": "N to 2 Ir; N to 3 Ir"}, "after": {"eV_against_the_top_on_the_structures_mesh": -0.83, "parting_N1–N2_Å": 2.86, "bonded": "N to 2 Ir; N to 3 Ir"}}, "at_the_top": {"bonds_to_the_slab_Å": {"N1–Ir(s)": [1.94, 1.94], "N2–Ir(s)": [2.0, 2.0, 2.07]}, "own_bonds_Å": {"N1–N2": 1.75}, "bader_charge_e": -1.15, "bader_charges_e": {"N1": -0.54, "N2": -0.61}, "work_function_eV": {"clean": 5.53, "with_it": 5.6}, "d_band_centre_of_the_bonded_atoms_when_clean_eV": -2.1, "largest_move_of_a_slab_atom_Å": 0.13, "wavenumbers_cm-1": "465i 399 453 504 517 540", "structure_Å": "N1 0.00 0.00 0.92; N2 0.96 1.18 0.05; Ir(s) 0.45 -1.69 0.09; Ir(s) -1.74 0.10 0.09; Ir(s) -0.32 1.85 -1.33; Ir(s) 1.88 0.06 -1.33; Ir(s) 2.20 2.69 -0.60"}}, "notes": ["No barrier was sought between the gas and its adsorbed state."], "run_times": ["a search for a fragment's poses with the learned potential PET-MAD (74 atoms): 166 s on 16 vCPUs (AMD EPYC).", "a search for a step's saddles with the learned potential PET-MAD (74 atoms): 634 s on 16 vCPUs (AMD EPYC).", "rev-vdW-DF2 search for a saddle and its ends in our DFT code, with the learned potential PET-MAD choosing the steps (74 atoms): 1,038 s on 16 vCPUs (Intel Xeon).", "rev-vdW-DF2 relaxation of a slab in our DFT code (72 atoms): 37 s on 16 vCPUs (AMD EPYC).", "rev-vdW-DF2 single point on a slab in our DFT code, with a search for lower electronic states, 3 runs (72 to 74 atoms): 23 to 1,288 s each on 16 vCPUs (AMD EPYC, Intel Xeon).", "r²SCAN+rVV10 single point on a slab in our DFT code, with a search for lower electronic states, 2 runs (72 to 74 atoms): 120 to 185 s each on 16 vCPUs (AMD EPYC).", "optB88-vdW single point on a slab in our DFT code, with a search for lower electronic states, 2 runs (72 to 74 atoms): 48 to 151 s each on 16 vCPUs (AMD EPYC, Intel Xeon).", "RPBE single point on a slab in our DFT code, with a search for lower electronic states, 2 runs (72 to 74 atoms): 37 to 39 s each on 16 vCPUs (AMD EPYC).", "searches for saddles and their ends with a learned potential, and not DFT (74 atoms): 15 s on one shared H100.", "rev-vdW-DF2 force constants of an adsorbate by finite differences in our DFT code (74 atoms): 248 s on 16 vCPUs (AMD EPYC)."]}